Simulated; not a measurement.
{"formula": "Pr2(C2O4)3·6H2O", "space_group": "P2_1/c", "property": "orbital make-up of the electronic states", "method": {"name": "r²SCAN+rVV10, with Löwdin's projections of the states", "program": "our DFT code", "known_error": "In our tests on 61 crystals, our DFT code and VASP agreed within 0.05 eV on a centre and 1 point on a share nine times in ten, but another choice of orbitals often changes a share by 10 to 60% of itself, and typically moves a centre by 0.1 eV, or by 0.3 for an early metal's d and 0.7 for a metal's p."}, "notes": ["Our DFT code projects the states on free atoms' orbitals, made orthogonal by Löwdin's method, and our own script averages over energy, so counts and shares are approximate.", "A shell's centre is the mean energy of the middle 80% of its filled states, over all its element's atoms, and its marks are the means around their 10% and 90% points. Its count includes its share of the bonds, so a formally empty shell has one too.", "Energies are from the valence-band top, and states are counted down to −12 eV. A shell may have gaps between its marks, so its centre is a mean and needn't be a level. Weight in a distant band can pull a mark far out, and the centre too.", "The shares of the highest filled and the lowest empty state are means over any states that are degenerate with them. Those within 0.3 eV can differ, since a flatter band nearby can outweigh that state.", "The rest of the states lies in shells that aren't named, such as most elements' outer s, or in no orbital, as between the atoms. Most metals' empty p shells aren't projected on, so their neighbours' counts and shares take in part of that weight.", "The d shell of Pr is wide enough to take in part of the neighbours' states, so its weight in the filled states can be too high.", "The remaining notes are on the crystal's structure and ground state.", "Pr is calculated as trivalent, with its 4f electrons held in the core, so their moment and levels are left out. Its PAW file is pslibrary's, regenerated with an added f projector that was set by agreement with VASP.", "Pr's filled 4f level can really lie above the anions' bands, and narrow the gap greatly.", "The gap in r²SCAN+rVV10 is usually too narrow, unless a real 4f level lies inside it."], "caution": "Some of these results are doubtful; see the notes after them.", "values": {"filled_shells": {"Pr 5d": {"electrons_per_atom": 1.1, "centre_eV": -3.64, "lower_mark_eV": -7.1, "upper_mark_eV": -0.8}, "H 1s": {"electrons_per_atom": 0.4, "centre_eV": -6.61, "lower_mark_eV": -7.6, "upper_mark_eV": -3.6}, "C 2p": {"electrons_per_atom": 1.9, "centre_eV": -6.16, "lower_mark_eV": -10.5, "upper_mark_eV": -2.6}, "O 2p": {"electrons_per_atom": 4.8, "centre_eV": -3.22, "lower_mark_eV": -7.0, "upper_mark_eV": -0.7}}, "shares_within_0.3_eV_of_the_valence_band_top_percent": {"O 2p": 82, "C 2p": 8, "Pr 5d": 1, "H 1s": 1, "the rest": 8}, "shares_within_0.3_eV_of_the_conduction_band_bottom_percent": {"C 2p": 47, "O 2p": 45, "Pr 5d": 3, "the rest": 4}, "shares_of_the_highest_filled_state_percent": {"O 2p": 83, "C 2p": 8, "H 1s": 1, "Pr 5d": 1, "the rest": 8}, "shares_of_the_lowest_empty_state_percent": {"C 2p": 48, "O 2p": 42, "Pr 5d": 5, "H 1s": 1, "the rest": 4}}, "structure": {"cell": {"a": 9.855, "b": 8.006, "c": 10.101, "beta": 98.24}, "sites": [["Pr", "4e", 0.1856, 0.1027, 0.4397], ["H", "4e", 0.1328, 0.7258, 0.4769], ["H", "4e", 0.2555, 0.0792, 0.103], ["H", "4e", 0.2663, 0.7238, 0.4025], ["H", "4e", 0.3761, 0.5088, 0.4229], ["H", "4e", 0.406, 0.1398, 0.097], ["H", "4e", 0.3885, 0.5669, 0.2781], ["C", "4e", 0.023, 0.5828, 0.6657], ["C", "4e", 0.0835, 0.0888, 0.736], ["C", "4e", 0.4928, 0.522, 0.0735], ["O", "4e", 0.0047, 0.1699, 0.9381], ["O", "4e", 0.0557, 0.0081, 0.6277], ["O", "4e", 0.1273, 0.4949, 0.698], ["O", "4e", 0.1879, 0.175, 0.7663], ["O", "4e", 0.185, 0.7113, 0.918], ["O", "4e", 0.3137, 0.1356, 0.0455], ["O", "4e", 0.3762, -0.0036, 0.6077], ["O", "4e", 0.4034, 0.604, 0.3719], ["O", "4e", 0.4025, 0.0724, 0.3526]], "relaxed_in": "r²SCAN+rVV10", "starting_structure": "a measured one from the Crystallography Open Database"}, "ground_state": {"method": "r²SCAN+rVV10", "program": "our DFT code", "energy_above_hull_meV_per_atom": 29, "magnetic_order_without_4f_moments": "none"}, "notes_on_the_results": {"notes": ["What a shell has below the lowest energy that is counted, as in the 2s bands of N, O and F, is left out, so its count can be short. That limit may run through a band here, so the marks and centres of C 2p may depend on it."]}, "run_times": {"this_property": ["Our DFT code, r²SCAN+rVV10 single point with density of states (76 atoms, 3×3×3 k-mesh, 252-point k-mesh for the density of states): 3.0 min on 16 vCPUs (AMD EPYC)."]}}